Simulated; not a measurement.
{"formula": "Co3O4", "space_group": "Fd-3m", "property": "the elastic constants, and the bulk, shear and Young's moduli", "method": {"name": "small strains, starting from the crystal as relaxed in optB88-vdW", "program": "VASP 6.6.1", "run_in": "optB88-vdW", "as_run": ["VASP strained the relaxed crystal, in optB88-vdW."], "in_general": "The cell is strained slightly along each independent direction, its atoms are relaxed, and the elastic constants are read from the stresses, in the ground state's own method and magnetic order. The moduli are Hill's means for a dense polycrystal at 0 K. They say how a perfect crystal gives at first, and nothing of when it yields or breaks. Our DFT code, VASP or ABINIT gives the forces and stresses, and our own scripts fit the constants to them. Outside our DFT code they also relax the atoms, and they correct VASP's stress for its cutoff."}, "notes": ["VASP strained the relaxed crystal, in optB88-vdW."], "values": {"bulk_modulus_in_GPa": 212, "shear_modulus_in_GPa": 82, "Young's_modulus_in_GPa": 219}, "structure": {"origin_choice": 2, "cell": {"a": 8.087}, "sites": [["Co", "8a", 0.125, 0.125, 0.125], ["Co", "16d", 0.5, 0.5, 0.5], ["O", "32e", 0.2627, 0.2627, 0.2627]], "relaxed_in": "optB88-vdW", "starting_structure": "a measured one from the Crystallography Open Database"}, "notes_on_the_results": {"notes": ["Elastic constants in GPa (atoms relaxed under strains of about 1%): C₁₁ = 304, C₁₂ = 166, C₄₄ = 92.5.", "A polycrystal, by Hill's mean: bulk modulus 212 GPa, shear modulus 82.2 GPa, Young's modulus 219 GPa, Poisson's ratio 0.33."]}, "run_times": {"this_calculation": ["The learned potential PET-OMat, finite-difference Hessian to precondition DFT's relaxation, 3 runs (14 atoms): 9 to 10 s each on 4 vCPUs (AMD EPYC), summing to 29 s.", "VASP, optB88-vdW relaxation in a fixed cell for the elastic constants, 3 runs (14 atoms, 10×10×10 k-mesh, spin-polarised): from 8.8 min (2 steps) to 74 min (7 steps) on 16 vCPUs (AMD EPYC), summing to 1.8 h.", "Together these used 29 vCPU-hours."]}}